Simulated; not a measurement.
{"formula": "Y2GaAl", "space_group": "P2_1/m", "property": "Bader charges", "method": {"name": "r²SCAN, with Bader's analysis of the density", "program": "our DFT code", "known_error": "In our tests on over 100 crystals, our DFT code's and VASP's mean charges of an element differed by 0.01 e in the median, and by about 0.3 e at most, in perchlorates, where our DFT code's match a calculation with all the electrons."}, "notes": ["A Bader charge is not an oxidation state: in a salt it's usually smaller, and in an alloy it also counts how the atoms share the space.", "Our own script averages the atoms' charges, and gives any maximum of the density on a bond between two like atoms of a non-metal or metalloid to those atoms.", "Electrons between the atoms, as in an electride, count as an atom's unless the density has a maximum there."], "caution": "The crystal's structure or ground state is in some doubt; see the notes after the results.", "structure": {"cell": {"a": 5.925, "b": 4.112, "c": 8.544, "beta": 108.5}, "sites": [["Y", "2e", 0.2054, 0.25, 0.4256], ["Y", "2e", 0.7151, 0.25, 0.9335], ["Ga", "2e", 0.1421, 0.25, 0.787], ["Al", "2e", 0.6419, 0.25, 0.2853]], "relaxed_in": "r²SCAN", "starting_structure": "a calculated one from the Alexandria database"}, "values": {"mean_charges_e": {"Y": 1.54, "Ga": -2.2, "Al": -0.87}, "mean_basin_volumes_Å3": {"Y": 18.5, "Ga": 33.6, "Al": 28.2}}, "ground_state": {"method": "r²SCAN", "program": "our DFT code", "energy_above_hull_meV_per_atom": 4, "magnetic_order": "ferromagnetic"}, "notes_on_the_results": {"notes": ["The remaining notes are on the crystal's structure and ground state.", "DFT often gives a metal weak moments that the real one lacks, so this one's may not be real."]}, "run_times": {"this_property": ["Our DFT code, r²SCAN single point with Bader charges (8 atoms, 420 k-points, spin-polarised): 34 s on 16 vCPUs (AMD EPYC)."]}}